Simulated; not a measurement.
{"formula": "Rh", "space_group": "Fm-3m", "property": "relaxed structure and ground state", "method": {"name": "B3LYP", "program": "dft", "in_general": "The crystal is relaxed with density functional theory in a plane-wave PAW code, using B3LYP, a hybrid functional that was fitted to molecules, with a fifth of exact exchange, with spin. DFT starts from a learned potential's guess (PET-MAD or PET-OMat) where that lies near the starting structure, and from the starting structure too where the guess goes far. A few collinear magnetic orders are tried wherever a moment survives, and the relaxation keeps the starting symmetry unless such an order lowers it. All this is at 0 K, for perfectly ordered crystals, without zero-point energy, spin–orbit coupling, a Hubbard U or long-range dispersion forces. Here r²SCAN relaxes each crystal first and searches its magnetic orders. B3LYP then relaxes it again on a coarser k-mesh, and its energy is corrected to the usual mesh by the change that r²SCAN shows between the two. In HSE06, where we tested it, that leaves an error of about 2 meV per atom in an insulator, and up to 20 in a metal. Where both functionals give a crystal no moments and a gap of over 0.15 eV, and r²SCAN shows that the coarser mesh displaces its structure, that is corrected in the same way."}, "notes": ["B3LYP began from r²SCAN's result, and ran on a coarser k-mesh. Its energy is corrected to the usual mesh by the change that r²SCAN shows between the two, which in a metal leaves it uncertain by 5 to 20 meV per atom."], "values": {"volume_Å3_per_atom": 14.2, "density_g_per_cm3": 12.03, "formation_energy_eV_per_atom": 0.0, "band_gap_eV": 0.0, "magnetic_order": "none"}, "structure": {"cell": {"a": 3.844}, "sites": [["Rh", "4a", 0, 0, 0]], "relaxed_in": "B3LYP", "starting_structure": "a measured one from the Crystallography Open Database", "before_relaxation": {"space_group": "Fm-3m", "cell": {"a": 3.803}, "sites": [["Rh", "4a", 0, 0, 0]]}}, "measured": ["Measured at an unlisted temperature: a = 3.803 Å (Wyckoff, Crystal Structures, volume 1, 1963; COD 9008482). The relaxed volume is 3.3% larger."], "notes_on_the_results": {"notes": ["Relaxed Rh: space group Fm-3m, 1 atom in the primitive cell, 14.20 Å³ per atom, 12.03 g/cm³", "Neighbours: Rh has 12 Rh at 2.72 Å [cuboctahedron].", "Formation energy: 0.000 eV per atom, from fcc Rh (space group Fm-3m).", "Magnetism: no moments. No lower state with moments came from a search in r²SCAN, or from a start with high spins in B3LYP.", "r²SCAN had relaxed the crystal to 13.72 Å³ per atom.", "Band gap (B3LYP): none, so it is a metal."]}, "run_times": {"this_calculation": ["r²SCAN single point, 7 runs: from 1 s (1 atom, 16×16×16 k-mesh, light settings) to 8 s (2 atoms, 2,048 k-points, spin-polarised, light settings) on 4 vCPUs, summing to 23 s.", "r²SCAN relaxation, 2 runs (1 atom): 4 s (19×19×19 k-mesh, 4 steps) and 4 s (25×25×25 k-mesh, 2 steps) on 4 vCPUs (AMD EPYC).", "B3LYP single point, 3 runs (1 atom, 15×15×15 k-mesh): from 43 s to 6.1 min (spin-polarised) on 16 vCPUs, summing to 8.0 min.", "B3LYP relaxation (1 atom, 15×15×15 k-mesh, 5 steps): 81 s on 16 vCPUs (AMD EPYC).", "Together these used 2.5 vCPU-hours."]}}